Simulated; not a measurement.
{"film": "amorphous In–Ga–Zn oxide (In:Ga:Zn = 2:1:1)", "defect": "one Cl in place of an O", "series": "Cl atoms in place of O in amorphous In–Ga–Zn oxide (In:Ga:Zn = 2:1:1), from site to site", "method": "Plane-wave PAW DFT in our DFT code, at the one k-point (¼, ¼, ¼) and at the film's own fixed lattice. r²SCAN found the structures, with the middle of a smooth cutoff at 330 eV in the searches and then at 540 eV. HSE06, DD-PBE0 and HISS are single points at those structures, at 510 eV. DD-PBE0 has 1/ε∞ = 0.267 of exact exchange, by the film's calculated ε∞, and HISS is a double range-separated hybrid. An even number of electrons was relaxed without spin, and then tested for a lower magnetic state in r²SCAN, but not in the hybrids. \"HSE06, relaxed\" is no single point, but has each structure converged again in HSE06. At each charge DFT relaxed starting structures about the site. Where a first round of those gave a form of the wanted sort, with an even number of electrons, a learned potential proposed more. The lowest form of that sort was taken, which needn't be the lowest in the cell. Where hops were searched, it then settled, step by step, into any lower minimum that it reaches with its charge kept, either over less than 0.2 eV or, if that minimum is no hop away, by a way no higher than its lowest hop. The film wasn't annealed about it. At +1 it's the ion Cl⁻ at the chosen O's site, or within 2.5 Å of it. At −1, r²SCAN searched for a form that traps two further electrons on metals, of which one lies within 4.2 Å of that site or of the ion. Where there is none, or the level (+1/−1) lies over the conduction edge, it's a shallow donor as far as this search shows, and any such trap is at most metastable. Its starts had the ion at or beside its site, so that form and level are for an ion that has had no time to diffuse away. Parting into a neutral vacancy and a distant ion is often lower, and is estimated apart, where both were calculated. That adds the vacancy's formation energy to that of the added ion that is its cell's lowest in r²SCAN, with no interaction or barrier. Charge 0 wasn't searched, since all three traps of one electron that we tested gave it to the band in a larger cell. A formation energy has the Fermi level at the same method's conduction edge, counts Cl from ½Cl₂ and O from ½O₂ at rest, and has Kumagai and Oba's correction for a charge's images. A level (q/q′) is the Fermi level at which those charges' lowest forms tie. Unless they say otherwise, levels are counted from the same method's conduction edge in the perfect cell, with its atoms at rest, so a positive one is in the band. The valence edge is that cell's highest filled level, and a level under it means that the holes would rather be in the band. Two charges' forms may lie at different places, and what is calculated from both then includes the energy of that move. The edges are from a 2×2×2 mesh through Γ. Electrons that spread over more than a quarter of the atoms are the band's, and give no value. Atoms' charges and spins, lengths and harmonic wavenumbers are r²SCAN's, the last with all but the defect's own atoms held. A free energy adds the ideal gases, those atoms' modes and an O₂'s spin states, less the chosen O's three modes for each O of the film that those atoms include or replace, and no other change in the film's vibrations or edges. To see whether the glass itself had relaxed, each of r²SCAN's forms was undone and relaxed, which can miss a gain. A form one hop away wasn't, and may include one. It's the end of a hop that was recorded, and others may end lower. In, Ga and Zn count as bonded to O, F or N within 2.65, 2.35 and 2.5 Å, and to Cl within 0.35 more. Two anions are bonded within 2.1 Å, or 2.3 with Cl. A metal's count of O leaves out an added O₂. Its bond to O is broken or made if it passes that length by 0.15 Å on both sides. Coordinates are in Å from the middle of the defect's anions, or from the O that has most of a lone hole, as are a form's distances to the chosen site and to other forms. The film's change leaves out any atom that is added or taken out, with its bonds.", "film's_making": "The film is modelled by 8 cubic, periodic and stoichiometric cells of 171 atoms, with no surface and no hydrogen of their own. A learned potential cooled each from a melt, at 10 K/ps from 1,900 to 700 K, at no pressure. r²SCAN relaxed the cells to zero pressure, though a cube keeps a shear stress of about 1 GPa, and aged them: it put a vacancy (neutral, and +2) or a proton at each O, or a hydride beside each metal atom, relaxed, undid that and relaxed again, and kept any form that was over 0.04 eV lower with no O–O or metal–metal bond. A wider search can still find lower ones. A sputtered or ALD film isn't made so, and its structure may differ.", "known_errors": "At 30 sites of ten such defects in three compositions, r²SCAN's search was repeated with up to twice the starts and other random shakes. Of their 55 forms, 51 kept their energy within 0.05 eV. The other four differed by 0.3 to 0.5 eV (20 to 35% of r²SCAN's mean gap), two each way, so a search can miss a lower form. The two that fell were among the five traps beside F or Cl, so the level (+1/−1) may well be too high, there by 0.15 eV. In cells four times as large, relaxed again in r²SCAN at the lower cutoff and with no new search, 55 formation energies moved by 0.13 eV, and 39 levels by 0.12 (root mean squares; both about 9% of that gap). Those of charged added O, of two holes and of two trapped electrons moved by up to 0.5. At the same structures, 16 r²SCAN levels differed in VASP by 0.04 eV, and 47 formation energies by 0.08 (root mean squares; 3 and 6% of that gap). At 15 sites this defect's formation energy at +1 was higher there, by 0.13 eV (9%) on average, for a reason that we haven't traced. From each method's conduction edge, 27 two-electron levels of added O, and of N, F or Cl in an O's place, lay on average 0.60 eV higher in r²SCAN than in the RPA with G₀W₀'s edge, and 0.42 higher in HSE06 (20 and 14% of G₀W₀'s gap). DD-PBE0's and HISS's differed from the RPA's by 2 and 4% of it (root mean squares).", "lab_check": "No energy or level of this defect in an amorphous film was compared with a measurement, so those and their trends with composition are unchecked. In crystals, the enthalpies of making ZnCl₂, GaCl₃ and InCl₃ from their metals' oxides and Cl₂, with O₂ given off, were compared with measured ones, at 298 K and with r²SCAN's harmonic modes. HSE06's were 0.06 eV off for each Cl (a root mean square; 25% of these small enthalpies), within our bar of 0.2 eV, r²SCAN's 28%, DD-PBE0's 24% and HISS's 9%. HSE06's changes between metals were off by 12% of the measured changes, within our bar of 50%. None has dispersion, which would lower these open crystals, so errors may cancel there. HSE06's gap of amorphous InGaZnO₄ is 21% under measured ones, and DD-PBE0's and HISS's are 8 to 9% over.", "cell": {"atoms": "In36 Ga18 Zn18 O99", "side_Å": 13.11, "film's_density_g/cm³": 6.1}, "site": "cell 7, site 160 (Ga2Zn), an O that was chosen at random, apart from its cell's others", "that_O_in_the_perfect_film": {"its_metals_(and_how_many_O_each_has)": "Ga at 1.83 Å (4 O), Ga at 1.84 Å (4 O), Zn at 2.03 Å (5 O)", "Bader_charge_e": -1.31, "electron's_potential_energy_over_the_mean_at_O_eV": 0.05, "atoms_within_3.5_Å_of_it_xyz": "O 0.00 0.00 0.00; Ga -0.70 1.48 0.81; Ga 1.69 -0.73 0.15; Zn -0.83 -1.52 1.07; Ga -1.65 -0.91 -1.75; O 0.90 -2.44 -0.08; O -1.96 0.56 1.87; O -1.39 0.79 -2.27; O -2.19 -1.70 -0.20; O 1.39 2.04 -1.46; O 2.35 -0.17 1.77; O 0.83 2.57 1.22; O -1.72 2.72 -0.05; O -0.09 -1.68 2.76; O -0.31 -1.71 -2.76; O 3.15 -0.39 -0.92"}, "cell's_gap_eV": {"r²SCAN": 1.35, "HSE06": 2.47, "DD-PBE0": 3.33, "HISS": 3.39, "HSE06, relaxed": 2.51}, "calculated_static_permittivity_in_the_correction": 13.8, "charges": [{"charge": "+1", "starting_structures": "25", "it_is": "a chloride ion", "its_anions": [{"atom": "Cl", "its_metals_(and_how_many_O_each_has)": "Ga at 2.25 Å (3 O), Zn at 2.38 Å (4 O)", "Bader_charge_e": -0.65}], "from_the_chosen_site_Å": 0.44, "film's_change": {"furthest_move": "In by 1.04 Å", "move_over_0.5_Å": "1 In, 5 O, 1 Ga and 1 Zn", "bonds_broken": "3 In–O and 2 Zn–O", "bonds_made": "3 In–O, 1 Ga–O and 3 Zn–O"}, "atoms_within_3.5_Å_xyz": "Cl 0.00 0.00 0.00; Ga 1.80 -1.25 0.48; Zn -1.05 -1.68 1.32; O -1.62 0.48 -2.10; Ga -1.96 -1.23 -1.59; Ga -1.10 1.74 1.91; O 0.63 2.26 1.59; O 0.77 -2.73 0.17; O 1.31 2.15 -1.40; O -2.10 0.20 2.24; O -2.39 -1.95 0.04; O 2.24 -0.54 2.09; O 3.10 -0.68 -0.67; O -2.05 2.52 0.53; O -0.61 -2.09 -2.55; Ga 1.01 3.23 0.04; In 0.00 1.82 -2.93", "its_own_atoms'_wavenumbers_cm⁻¹": [327, 245, 186], "formation_energy_eV": {"r²SCAN": 1.74, "HSE06": 2.0, "DD-PBE0": 2.36, "HISS": 2.47, "HSE06, relaxed": 2.03}, "of_which_the_images'_correction_in_r²SCAN_eV": 0.1, "to_add_for_a_free_energy_eV": {"against": "1 bar of Cl₂ and 0.2 bar of O₂"}}, {"charge": "−1", "starting_structures": "45, of which 33 shared their charge with a band, or had no bond to hold it", "it_is": "a chloride ion, with two electrons trapped near it", "its_anions": [{"atom": "Cl", "its_metals_(and_how_many_O_each_has)": "Ga at 2.33 Å (3 O), Zn at 2.34 Å (3 O), Ga at 2.50 Å (4 O)", "Bader_charge_e": -0.63}], "trapped_electrons": {"of_the_highest_filled_level": "Ga with 3 O has 22% (and gains 0.75 e), In with 4 O has 14% (and gains 0.44 e)", "closest_of_those_metals": "Ga–In at 2.68 Å, against 3.09 in the perfect film"}, "from_the_chosen_site_Å": 0.14, "film's_change": {"furthest_move": "O by 1.90 Å", "move_over_0.5_Å": "3 O, 1 Ga and 1 Zn", "bonds_broken": "2 In–O, 1 Ga–O and 2 Zn–O", "bonds_made": "2 In–O, 2 Ga–O and 2 Zn–O"}, "atoms_within_3.5_Å_xyz": "Cl 0.00 0.00 0.00; Ga 2.03 -1.12 0.27; Zn -1.32 -1.33 1.40; Ga -0.78 1.85 1.50; Ga -1.71 -1.29 -1.80; O -1.32 0.48 -2.44; O 1.45 1.94 -1.51; O 1.15 -2.65 -0.08; O -1.95 0.58 2.14; O 0.99 2.55 1.31; O 2.43 -0.32 1.85; O -1.62 2.65 0.07; O -0.13 -1.87 -2.62; O -0.20 -1.74 2.86; O 3.29 -0.53 -0.92", "its_own_atoms'_wavenumbers_cm⁻¹": [280, 246, 213], "trapped_electrons'_Kohn–Sham_level_from_the_conduction_edge_eV": {"r²SCAN": -0.78, "HSE06": -1.44, "DD-PBE0": -2.24, "HISS": -2.05, "HSE06, relaxed": -1.46}, "formation_energy_eV": {"r²SCAN": 3.78, "HSE06": 3.81, "DD-PBE0": 3.46, "HISS": 3.81, "HSE06, relaxed": 3.75}, "of_which_the_images'_correction_in_r²SCAN_eV": 0.07, "to_add_for_a_free_energy_eV": {"against": "1 bar of Cl₂ and 0.2 bar of O₂"}}], "between_the_charges'_forms_in_r²SCAN_Å": {"+1 and −1": 0.4}, "levels_from_the_conduction_edge_eV": {"(+1/−1)": {"r²SCAN": 1.02, "HSE06": 0.91, "DD-PBE0": 0.55, "HISS": 0.67, "HSE06, relaxed": 0.86}}, "stablest_of_these_charges_at_the_conduction_edge,_before_any_hop": {"r²SCAN": "+1", "HSE06": "+1", "DD-PBE0": "+1", "HISS": "+1", "HSE06, relaxed": "+1"}, "those_methods_agree_on_it": true, "formation_energy_of_this_site's_bare_vacancy,_before_any_settling_elsewhere,_by_charge_eV": {"+2": {"r²SCAN": 2.57, "HSE06": 2.83, "DD-PBE0": 3.62, "HISS": 4.0, "HSE06, relaxed": 2.89}, "0": {"r²SCAN": 3.74, "HSE06": 3.61, "DD-PBE0": 3.67, "HISS": 4.15, "HSE06, relaxed": 3.62}}, "energy_of_filling_it_from_½Cl₂,_with_electrons_at_the_conduction_edge_eV": {"from charge 0 to +1": {"r²SCAN": -2.0, "HSE06": -1.62, "DD-PBE0": -1.32, "HISS": -1.69, "HSE06, relaxed": -1.59}, "from charge +2 to +1": {"r²SCAN": -0.83, "HSE06": -0.83, "DD-PBE0": -1.26, "HISS": -1.54, "HSE06, relaxed": -0.85}}, "if_it_parts_into_that_vacancy_and_a_distant_ion": {"added_ions_compared_in_this_cell": 1, "formation_energy_of_the_lowest_at_−1_eV": {"r²SCAN": -1.61, "HSE06": -1.31, "DD-PBE0": -1.7, "HISS": -1.72, "HSE06, relaxed": -1.39}, "its_sum_with_the_neutral_vacancy's_eV": {"r²SCAN": 2.14, "HSE06": 2.31, "DD-PBE0": 1.98, "HISS": 2.43, "HSE06, relaxed": 2.23}, "that_sum_over_the_searched_form_at_−1_eV": {"r²SCAN": -1.64, "HSE06": -1.5, "DD-PBE0": -1.48, "HISS": -1.38, "HSE06, relaxed": -1.52}, "level_(+1/−1)_with_that_sum,_from_the_conduction_edge_eV": {"r²SCAN": 0.2, "HSE06": 0.15, "DD-PBE0": -0.19, "HISS": -0.02, "HSE06, relaxed": 0.1}}, "notes": ["At charge +1, this is the form into which it settled while its hops were searched, 0.12 eV under the first search's lowest in r²SCAN. ", "In r²SCAN, HSE06, DD-PBE0, HISS and relaxed HSE06 it's a shallow donor here, unless the ion can leave its site behind, and this form at −1 is at most metastable."], "note_on_the_runs": "A run of rough relaxations has up to four, with the time of all and the steps of the longest.", "run_times": ["rough r²SCAN relaxations of a search, in our DFT code, 37 runs (171 atoms): 174 to 3,686 s each on 4 vCPUs (AMD EPYC, Intel Xeon).", "relaxations with a learned potential, and not DFT (171 atoms): 6 s on one shared H100.", "r²SCAN relaxation and single point, in our DFT code, 3 runs (171 atoms): 187 to 501 s each on 8 vCPUs (AMD EPYC, Intel Xeon).", "single points in HSE06, DD-PBE0, HISS, with the search for lower states, in our DFT code, 3 runs (171 atoms): 42 to 50 s each on one H100.", "HSE06 relaxation and single point, in our DFT code, 3 runs (171 atoms): 26 to 29 s each on one H100.", "r²SCAN force constants by finite differences, in our DFT code, 4 runs (171 atoms): 209 to 551 s each on 8 vCPUs (AMD EPYC, Intel Xeon).", "the molecule Cl₂ in each method, with its modes, in our DFT code (2 atoms): 168 s on 8 vCPUs (AMD EPYC).", "the molecule O₂ in each method, in our DFT code (2 atoms): 291 s on 8 vCPUs (AMD EPYC).", "rough r²SCAN relaxations of a search, in our DFT code (171 atoms): 77 s on 8 vCPUs (AMD EPYC).", "r²SCAN relaxation and single point, in our DFT code (171 atoms): 12 s on one H200.", "single points in HSE06, DD-PBE0, HISS, with the search for lower states, in our DFT code (171 atoms): 38 s on one H200.", "HSE06 relaxation and single point, in our DFT code (171 atoms): 22 s on one H200.", "single points in r²SCAN, HSE06, DD-PBE0, HISS, with the search for lower states, in our DFT code (171 atoms): 121 s on one H200.", "single points in HSE06, with the search for lower states, in our DFT code (171 atoms): 41 s on one H200."]}